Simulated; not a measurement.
{"formula": "Cr3Mn", "space_group": "Immm", "property": "Bader charges", "method": {"name": "r²SCAN, with Bader's analysis of the density", "program": "our DFT code", "known_error": "In our tests on over 100 crystals, our DFT code's and VASP's mean charges of an element differed by 0.01 e in the median, and by about 0.3 e at most, in perchlorates, where our DFT code's match a calculation with all the electrons."}, "notes": ["A Bader charge is not an oxidation state: in a salt it's usually smaller, and in an alloy it also counts how the atoms share the space.", "Our own script averages the atoms' charges, and gives any maximum of the density on a bond between two like atoms of a non-metal or metalloid to those atoms.", "Electrons between the atoms, as in an electride, count as an atom's unless the density has a maximum there.", "The remaining notes are on the crystal's structure and ground state.", "r²SCAN puts the magnetic metals Cr, Fe and Co too low in energy beside many of their compounds, so one that has been made can seem unstable, most of all where that element is among its competing phases.", "r²SCAN can give a metal moments that are too large, or that the real one lacks, and can choose the wrong order.", "r²SCAN's large moments on Cr made several metals' volumes over 5% too large in our tests."], "caution": "The crystal's structure or ground state is in some doubt; see the notes after the results.", "structure": {"cell": {"a": 2.982, "b": 4.275, "c": 8.549}, "sites": [["Cr", "2a", 0, 0, 0], ["Cr", "4j", 0.5, 0, 0.2493], ["Mn", "2c", 0.5, 0.5, 0]], "relaxed_in": "r²SCAN", "starting_structure": "a calculated one from the Alexandria database"}, "values": {"mean_charges_e": {"Cr": 0.04, "Mn": -0.12}, "mean_basin_volumes_Å3": {"Cr": 13.5, "Mn": 13.9}}, "ground_state": {"method": "r²SCAN", "program": "our DFT code", "energy_above_hull_meV_per_atom": 41, "magnetic_order": "antiferromagnetic"}, "notes_on_the_results": {"notes": ["The remaining notes are on the crystal's structure and ground state.", "Another structure of this formula, one built by analogy in space group Fm-3m, lies 9 meV per atom below the crystal."]}, "run_times": {"this_property": ["Our DFT code, r²SCAN single point with Bader charges (8 atoms, 768 k-points, spin-polarised): 19 s on 16 vCPUs (Intel Xeon)."]}}